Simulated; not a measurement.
{"formula": "TiP2Se6", "space_group": "R3", "property": "effective masses", "method": {"name": "r²SCAN+rVV10 without spin–orbit coupling or phonons, as the bare bands' conductivity masses, averaged over each edge's carriers at 300 K", "program": "The DFT code and BoltzTraP2 26.3.1", "known_error": "In our tests against HSE06 with spin–orbit coupling, r²SCAN's mean masses were 8% off for the electrons of 12 semiconductors and 13% off for the holes of nine, which were mostly too light."}, "notes": ["A carrier's mass is the harmonic mean over directions.", "The distance to the next band is the least at one k-point, among the states within 0.1 eV of the edge.", "Coordinates of k are in the reciprocal axes of the conventional cell.", "The remaining notes are on the crystal's structure and ground state.", "The gap in r²SCAN+rVV10 is typically 20 to 30% too narrow, by our tests."], "structure": {"cell": {"a": 6.348, "c": 19.896}, "sites": [["Ti", "3a", 0, 0, 0], ["P", "3a", 0, 0, 0.2775], ["P", "3a", 0, 0, 0.3873], ["Se", "9b", 0.0178, 0.3722, 0.7506], ["Se", "9b", 0.0202, 0.6453, 0.5817]], "relaxed_in": "r²SCAN+rVV10", "starting_structure": "a calculated one from the Alexandria database"}, "values": {"electron_mass_mₑ": 2.9, "electron_masses_by_direction_mₑ": {"in the ab plane": 2.6, "along c": 3.8}, "electron_density_of_states_mass_mₑ": 7.9, "effective_density_of_conduction_states_at_300_K_per_cm3": 5.6e+20, "conduction_bottom_at": "near k = (0.45, 0.01, 0.15)", "distance_to_the_next_conduction_band_eV": 0.1, "hole_mass_mₑ": 1.6, "hole_masses_by_direction_mₑ": {"in the ab plane": 1.2, "along c": 5.2}, "hole_density_of_states_mass_mₑ": 5.1, "effective_density_of_valence_states_at_300_K_per_cm3": 2.9e+20, "valence_top_at": "near k = (0.6, −0.3, 1)", "distance_to_the_next_valence_band_eV": 0.3}, "ground_state": {"method": "r²SCAN+rVV10", "program": "dft", "energy_above_hull_meV_per_atom": 0, "magnetic_order": "none"}, "run_times": {"this_property": ["r²SCAN+rVV10 single point with band energies, 2 runs (9 atoms, 50 k-points): 6 s (bands at 2 k-points) and 15 s (bands at 43 k-points) on 4 vCPUs (AMD EPYC).", "r²SCAN+rVV10 single point with band energies, 4 runs (9 atoms, 50 k-points): from 19 s (bands at 265 k-points) to 29 s (bands at 320 k-points) on 16 vCPUs (AMD EPYC), summing to 93 s.", "BoltzTraP2, band interpolation and Boltzmann transport (9 atoms, 5 bands, 557 irreducible k-points): 7 s on 4 vCPUs (AMD EPYC).", "Together these used 27 vCPU-minutes."]}}